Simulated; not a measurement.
{"material": "AlN with In on 25% of the cation sites, with the dopants filling adjacent basal planes in turn, stress-free", "series": ["AlN with 12 In on cation sites, in a cell of 48 formula units, stress-free: the dopants' arrangement changes", "AlN with 12 X on cation sites, in a cell of 48 formula units, with the dopants filling adjacent basal planes in turn, stress-free: the element X changes", "AlN with n In on cation sites, in a cell of 48 formula units, with the dopants filling adjacent basal planes in turn, stress-free: the number n changes"], "method": "Plane-wave PAW DFT in our DFT code, with static nuclei, in a neutral periodic cell of 48 formula units, Al36In12N48. Structures were searched with the learned potential PET-MAD, which also proposed the steps, and relaxed on r²SCAN+rVV10's forces at the k-point (¼, ¼, ¼). Values in r²SCAN, PBEsol and LDA are each relaxed again in that functional, on its own lattice, and HSE06's are single points on the r²SCAN+rVV10 structures. Energies, gaps and charges are taken on four k-points that include Γ, after a search for lower electronic states, which also tries spin in the main method, and in the others if the gap is narrow. A gap is between the last filled and the first empty level there, a defect's included. The smooth cutoff is centred at 570 eV, or 510 eV in HSE06. The cell's size and c/a are free, and it keeps its hexagonal shape. Coordinations are Hoppe's effective ones, with their weighted bond lengths. The dopants' and vacancies' sites aren't searched again in the reversed state, so it can differ in energy. Uniform reversal is a climbing elastic band on which the columns of atoms along c are held in step. The atoms are otherwise free. A barrier is its top over the starting state. That top wasn't tested for a second unstable direction, so a lower way may lie beside it. The polarisation is half the charge that a reversal moves along c, by Berry phases. Those phases, and the images' and the reversed state's energies, are at (¼, ¼, ¼). The steepest slope is the field along c at which the band's own path would run downhill throughout. Nothing is relaxed in a field, so it only estimates the intrinsic coercive field. Real films switch by nuclei and moving walls, at lower fields. The free path holds no atoms, and its barrier depends on the cell's size. It was searched with PET-MAD, on which its way between the saddles rests. The other methods have only the saddle that is highest in the main one.", "known_errors": ["The checks against measurements give mean differences, for r²SCAN+rVV10 unless another method is named. Our marks were set beforehand. A value's is in brackets, and changes between compositions or stresses have to be within 50% of their size, with 80% going the right way.", "The polarisation, against the remanent one of AlScN, AlBN, AlYN, AlGdN, GaScN and ZnMgO films: 7% off on 15 values (mark 10%); the changes are 37% off; 6 of 6 go the right way. This met our marks.", "The steepest slope of a uniform reversal's energy against its polarisation, in stress-free cells, against alloy films' coercive fields: 4.0 times as large on 9 values (mark 50%). This missed our marks. In clamped AlScN it's 6 times. Films switch by nuclei and moving walls.", "That slope's relative changes, against those of coercive fields: the changes are 39% off; 12 of 14 go the right way. This met our marks.", "Barriers have no measured values. Other dopants weren't checked, nor the effects of vacancies.", "VASP's r²SCAN+rVV10 differs by 1% on 6 barriers (of 228 meV per formula unit on average).", "In undoped crystals, on 24 barriers (of 409 meV per formula unit on average), the differences from the RPA are 3% for r²SCAN+rVV10, 4% for r²SCAN, 8% for PBEsol, 4% for LDA and 2% for HSE06.", "The free path is searched twice, the second time harder, and the lower sound one is kept. ", "Our DFT code warns that the Berry phases' mesh is coarse, but 2×2×4 k-points changed 7 polarisations by 0.2% at most.", "Another quasi-random arrangement of the dopants changed 12 uniform barriers by 4% on average, and 19 meV per formula unit at most."], "starting_state": {"r²SCAN+rVV10": {"a_A": 3.198, "c_A": 5.226, "c_over_a": 1.634, "mean_u": 0.3741, "least_and_most_buckling_of_a_column_A": [0.58, 0.74], "volume_per_cation_site_A3": 23.15, "by_element": {"In": {"coordination": 3.9, "bond_A": 2.087, "bader_charge_e": 1.53}, "Al": {"coordination": 4.0, "bond_A": 1.917, "bader_charge_e": 2.49}, "N": {"coordination": 3.8, "bond_A": 1.947, "bader_charge_e": -2.25}}}, "gap_eV": {"r²SCAN+rVV10": 1.84, "HSE06": 2.62}}, "uniform_reversal": {"by the layered hexagonal structure": {"motion": "Each buckled layer flattens, and buckles the other way.", "barrier_meV_per_formula_unit": {"r²SCAN+rVV10": 387.1, "r²SCAN": 393.2, "PBEsol": 347.1, "LDA": 354.3, "HSE06": 377.3}, "polarisation_uC_per_cm2": {"r²SCAN+rVV10": 133.0, "r²SCAN": 132.5, "PBEsol": 131.7, "LDA": 134.1}, "steepest_slope_as_a_field_there_and_back_MV_per_cm": {"r²SCAN+rVV10": [40.3, 40.4], "r²SCAN": [40.8, 40.8], "PBEsol": [35.9, 35.9], "LDA": [37.1, 37.0]}, "reversed_state's_energy_meV_per_formula_unit": {"r²SCAN+rVV10": 0.3, "r²SCAN": 0.3, "PBEsol": 0.3, "LDA": 0.3}, "r²SCAN+rVV10": {"anions'_mean_travel_against_the_cations_A": 1.316, "effective_charge_of_an_anion_over_that_travel_e": -2.92, "images": {"charge_switched_uC_per_cm2": [0.0, 8.1, 19.3, 35.4, 58.7, 91.3, 133.1, 174.8, 207.4, 231.1, 246.7, 258.0, 266.0], "energy_meV_per_formula_unit": [0.0, 26.3, 90.4, 179.5, 276.3, 355.9, 387.8, 355.6, 275.6, 176.8, 90.8, 26.6, 0.3], "largest_force_left_eV_per_A": 0.05}}, "top": {"r²SCAN+rVV10": {"a_A": 3.438, "c_A": 4.38, "c_over_a": 1.274, "mean_u": 0.5001, "least_and_most_buckling_of_a_column_A": [0.0, 0.0], "volume_per_cation_site_A3": 22.42, "by_element": {"In": {"coordination": 3.8, "bond_A": 2.026, "bader_charge_e": 1.69}, "Al": {"coordination": 4.6, "bond_A": 1.998, "bader_charge_e": 2.5}, "N": {"coordination": 4.4, "bond_A": 2.005, "bader_charge_e": -2.3}}}, "gap_eV": {"r²SCAN+rVV10": 2.74, "HSE06": 3.53}}}}, "lowest_free_path_found": {"search": "PET-MAD relaxed 10 paths, towards 1 reversed state. The one that was kept, by its r²SCAN+rVV10 top, began as the route by the layered hexagonal structure, taken by single columns. It has 23 high summits in PET-MAD, of which r²SCAN+rVV10 refined 1.", "barrier_meV_per_formula_unit": {"r²SCAN+rVV10": 96.7, "r²SCAN": 91.8, "PBEsol": 91.8, "LDA": 96.6, "HSE06": 90.3}, "r²SCAN+rVV10": {"barrier_eV_per_cell": 4.64, "barrier_over_the_lowest_uniform_one": 0.25, "columns_at_the_top": {"under a fifth of the way": 13, "on their way": 1, "over four fifths of the way": 10}}, "top": {"r²SCAN+rVV10": {"a_A": 3.205, "c_A": 5.316, "c_over_a": 1.659, "mean_u": 0.4849, "least_and_most_buckling_of_a_column_A": [-0.78, 0.78], "volume_per_cation_site_A3": 23.64, "by_element": {"In": {"coordination": 3.8, "bond_A": 2.084, "bader_charge_e": 1.54}, "Al": {"coordination": 4.0, "bond_A": 1.913, "bader_charge_e": 2.49}, "N": {"coordination": 3.8, "bond_A": 1.944, "bader_charge_e": -2.25}}}, "gap_eV": {"r²SCAN+rVV10": 1.68, "HSE06": 2.45}}}, "changes": {"from": "AlN with In on 25% of the cation sites, stress-free", "the barrier to uniform reversal by the layered hexagonal structure, in meV per formula unit": {"r²SCAN+rVV10": 55.8, "r²SCAN": 52.7, "PBEsol": 46.8, "LDA": 48.2, "HSE06": 43.9, "methods_agree_on_the_sign": "yes"}, "the barrier on the lowest free path found, in meV per formula unit": {"r²SCAN+rVV10": -0.5, "r²SCAN": -1.8, "PBEsol": -1.9, "LDA": -1.9, "HSE06": -3.4, "methods_agree_on_the_sign": "too close to tell"}, "the polarisation that reverses by the layered hexagonal structure, in μC/cm²": {"r²SCAN+rVV10": 5.3, "r²SCAN": 5.2, "PBEsol": 4.3, "LDA": 4.5, "methods_agree_on_the_sign": "yes"}}, "r²SCAN+rVV10_structure_at_the_top_by_the_layered_hexagonal_structure": {"cell_A": [[10.315, 0.0, 0.0], [0.0, 11.911, 0.0], [0.0, 0.0, 8.759]], "fractional_positions": {"In": "0.0000 0.0000 0.9685; 0.1667 0.2500 0.9685; 0.0000 0.5000 0.9685; 0.1667 0.7500 0.9685; 0.3333 0.0000 0.9685; 0.5000 0.2500 0.9685; 0.3333 0.5000 0.9685; 0.5000 0.7500 0.9685; 0.6667 0.0000 0.9685; 0.8333 0.2500 0.9685; 0.6667 0.5000 0.9685; 0.8333 0.7500 0.9685", "Al": "0.0000 0.1667 0.2407; 0.1667 0.4167 0.2407; 0.0000 0.0000 0.4685; 0.1667 0.2500 0.4685; 0.0000 0.1667 0.6963; 0.1667 0.4167 0.6963; 0.0000 0.6667 0.2407; 0.1667 0.9167 0.2407; 0.0000 0.5000 0.4685; 0.1667 0.7500 0.4685; 0.0000 0.6667 0.6963; 0.1667 0.9167 0.6963; 0.3333 0.1667 0.2407; 0.5000 0.4167 0.2407; 0.3333 0.0000 0.4685; 0.5000 0.2500 0.4685; 0.3333 0.1667 0.6963; 0.5000 0.4167 0.6963; 0.3333 0.6667 0.2407; 0.5000 0.9167 0.2407; 0.3333 0.5000 0.4685; 0.5000 0.7500 0.4685; 0.3333 0.6667 0.6963; 0.5000 0.9167 0.6963; 0.6667 0.1667 0.2407; 0.8333 0.4167 0.2407; 0.6667 0.0000 0.4685; 0.8333 0.2500 0.4685; 0.6667 0.1667 0.6963; 0.8333 0.4167 0.6963; 0.6667 0.6667 0.2407; 0.8333 0.9167 0.2407; 0.6667 0.5000 0.4685; 0.8333 0.7500 0.4685; 0.6667 0.6667 0.6963; 0.8333 0.9167 0.6963", "N": "0.0000 0.0000 0.2406; 0.1667 0.2500 0.2406; 0.0000 0.1667 0.4685; 0.1667 0.4167 0.4685; 0.0000 0.0000 0.6965; 0.1667 0.2500 0.6965; 0.0000 0.1667 0.9686; 0.1666 0.4167 0.9686; 0.0000 0.5000 0.2406; 0.1667 0.7500 0.2406; 0.0000 0.6667 0.4685; 0.1667 0.9167 0.4685; 0.0000 0.5000 0.6965; 0.1667 0.7500 0.6965; 0.0000 0.6667 0.9686; 0.1666 0.9167 0.9686; 0.3333 0.0000 0.2406; 0.5000 0.2500 0.2406; 0.3333 0.1667 0.4685; 0.5000 0.4167 0.4685; 0.3333 0.0000 0.6965; 0.5000 0.2500 0.6965; 0.3333 0.1667 0.9686; 0.5000 0.4167 0.9686; 0.3333 0.5000 0.2406; 0.5000 0.7500 0.2406; 0.3333 0.6667 0.4685; 0.5000 0.9167 0.4685; 0.3333 0.5000 0.6965; 0.5000 0.7500 0.6965; 0.3333 0.6667 0.9686; 0.5000 0.9167 0.9686; 0.6667 0.0000 0.2406; 0.8333 0.2500 0.2406; 0.6667 0.1667 0.4685; 0.8333 0.4167 0.4685; 0.6667 0.0000 0.6965; 0.8333 0.2500 0.6965; 0.6666 0.1667 0.9686; 0.8333 0.4167 0.9686; 0.6667 0.5000 0.2406; 0.8333 0.7500 0.2406; 0.6667 0.6667 0.4685; 0.8333 0.9167 0.4685; 0.6667 0.5000 0.6965; 0.8333 0.7500 0.6965; 0.6666 0.6667 0.9686; 0.8333 0.9167 0.9686"}}, "run_times": ["one route's r²SCAN+rVV10 relaxations and elastic bands in our DFT code, with starts and steps from PET-MAD (96 atoms): 805 s on 8 vCPUs (Intel Xeon).", "a search for paths with PET-MAD, and its r²SCAN+rVV10 saddles in our DFT code, 2 runs (96 atoms): 4,610 to 12,078 s each on 8 vCPUs (Intel Xeon).", "r²SCAN+rVV10 single points in our DFT code, with a search for lower electronic states and Bader charges (96 atoms): 776 s on 8 vCPUs (Intel Xeon).", "the phases, bands and saddle relaxed again in r²SCAN, in our DFT code, with steps from PET-MAD (96 atoms): 464 s on 8 vCPUs (Intel Xeon).", "r²SCAN single points in our DFT code, with a search for lower electronic states (96 atoms): 139 s on 8 vCPUs (Intel Xeon).", "the phases, bands and saddle relaxed again in PBEsol, in our DFT code, with steps from PET-MAD (96 atoms): 370 s on 8 vCPUs (Intel Xeon).", "PBEsol single points in our DFT code, with a search for lower electronic states (96 atoms): 90 s on 8 vCPUs (AMD EPYC).", "the phases, bands and saddle relaxed again in LDA, in our DFT code, with steps from PET-MAD (96 atoms): 250 s on 8 vCPUs (Intel Xeon).", "LDA single points in our DFT code, with a search for lower electronic states (96 atoms): 60 s on 8 vCPUs (Intel Xeon).", "HSE06 single points in our DFT code, with a search for lower electronic states (96 atoms): 1,123 s on 16 vCPUs (Intel Xeon).", "r²SCAN+rVV10 single points in our DFT code, with a search for lower electronic states and Berry phases (96 atoms): 229 s on 8 vCPUs (Intel Xeon).", "r²SCAN single points in our DFT code, with a search for lower electronic states and Berry phases (96 atoms): 160 s on 8 vCPUs (Intel Xeon).", "PBEsol single points in our DFT code, with a search for lower electronic states and Berry phases (96 atoms): 88 s on 8 vCPUs (Intel Xeon).", "LDA single points in our DFT code, with a search for lower electronic states and Berry phases (96 atoms): 82 s on 8 vCPUs (Intel Xeon)."]}